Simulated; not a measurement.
{"series": "Zr on C's site in different crystals, at a charge of 0, as a scatterer of heat", "what_changes": "the host, in order of its own conductivity", "about": "These values are gathered from the members' own records, and the series may have further members that aren't given here. A pair of members is compared in the methods that have both. The methods disagree on it if two put it in opposite orders, each by more than any stated margin, and it's otherwise too close to tell if one is within that margin. Signs are counted likewise. A percentage is null where the mean size is within the margin. Agreement between methods doesn't show that they're right.", "quantities": [{"quantity": "the thermal resistivity that 1e20 defects per cm³ add at 300 K, in m K/kW", "methods_and_checks": ["Each value is from VASP's force constants in that method, our T-matrix for one defect, and phono3py's Boltzmann equation, with our own sum over the three lowest branches. HSE06 and PBEsol take part of their force constants from r²SCAN, so the three aren't independent. Scattering by free carriers is left out, and for dopants that give them the measured added resistivity is typically four times r²SCAN's. For other impurities r²SCAN's is typically off by a factor of 1.6, either way. Both missed our pass mark of 1.5. Defects nearly always lower the conductivity, so the tally of signs says little here."], "members": [{"member": "3C-SiC", "note": "In r²SCAN the guest has moved 1.0 Å off the site of the C that it replaces, so it isn't a plain substitution, and is more like an interstitial beside a vacancy.", "r²SCAN": 6.05, "HSE06": 5.6, "PBEsol": 6.57}, {"member": "diamond", "r²SCAN": 2.09, "HSE06": 1.86, "PBEsol": 1.99}], "agreement": {"all methods": {"on_each_member's_sign": {"agree": 2, "disagree": 0}, "on_each_pair's_order": {"agree": 1, "disagree": 0}}, "HSE06 against r²SCAN": {"on_each_member's_sign": {"agree": 2, "disagree": 0}, "on_each_pair's_order": {"agree": 1, "disagree": 0}, "mean_difference": -0.34, "mean_absolute_difference_as_percent_of_the_mean_size": 8.4, "mean_absolute_difference_in_changes_between_members_as_percent_of_their_mean_size": 5.6}, "PBEsol against r²SCAN": {"on_each_member's_sign": {"agree": 2, "disagree": 0}, "on_each_pair's_order": {"agree": 1, "disagree": 0}, "mean_difference": 0.21, "mean_absolute_difference_as_percent_of_the_mean_size": 7.6, "mean_absolute_difference_in_changes_between_members_as_percent_of_their_mean_size": 15.7}}}, {"quantity": "the fall in the conductivity, as a mean over directions, at 300 K with 1e20 defects per cm³, in per cent", "methods_and_checks": ["Each value is from VASP's force constants in that method, our T-matrix for one defect, and phono3py's Boltzmann equation, with our own sum over the three lowest branches. HSE06 and PBEsol take part of their force constants from r²SCAN, so the three aren't independent. Scattering by free carriers is left out, and for dopants that give them the measured added resistivity is typically four times r²SCAN's. For other impurities r²SCAN's is typically off by a factor of 1.6, either way. Both missed our pass mark of 1.5. Defects nearly always lower the conductivity, so the tally of signs says little here."], "members": [{"member": "3C-SiC", "note": "In r²SCAN the guest has moved 1.0 Å off the site of the C that it replaces, so it isn't a plain substitution, and is more like an interstitial beside a vacancy.", "r²SCAN": 74.3, "HSE06": 74.3, "PBEsol": 75.2}, {"member": "diamond", "r²SCAN": 82.5, "HSE06": 82.4, "PBEsol": 81.5}], "agreement": {"margin": 1.0, "all methods": {"on_each_member's_sign": {"agree": 2, "disagree": 0}, "on_each_pair's_order": {"agree": 1, "disagree": 0}}, "HSE06 against r²SCAN": {"on_each_member's_sign": {"agree": 2, "disagree": 0}, "on_each_pair's_order": {"agree": 1, "disagree": 0}, "mean_difference": -0.05, "mean_absolute_difference_as_percent_of_the_mean_size": 0.1, "mean_absolute_difference_in_changes_between_members_as_percent_of_their_mean_size": 1.2}, "PBEsol against r²SCAN": {"on_each_member's_sign": {"agree": 2, "disagree": 0}, "on_each_pair's_order": {"agree": 1, "disagree": 0}, "mean_difference": -0.05, "mean_absolute_difference_as_percent_of_the_mean_size": 1.2, "mean_absolute_difference_in_changes_between_members_as_percent_of_their_mean_size": 23.2}}}, {"quantity": "the guest's mean stiffness against being moved alone, as a change in per cent from that of the atom that it replaces", "methods_and_checks": ["Each value is from VASP's force constants in that method, our T-matrix for one defect, and phono3py's Boltzmann equation, with our own sum over the three lowest branches. HSE06 and PBEsol take part of their force constants from r²SCAN, so the three aren't independent. Scattering by free carriers is left out, and for dopants that give them the measured added resistivity is typically four times r²SCAN's. For other impurities r²SCAN's is typically off by a factor of 1.6, either way. Both missed our pass mark of 1.5."], "members": [{"member": "3C-SiC", "note": "In r²SCAN the guest has moved 1.0 Å off the site of the C that it replaces, so it isn't a plain substitution, and is more like an interstitial beside a vacancy.", "r²SCAN": 7.0, "HSE06": 6.0, "PBEsol": 4.0}, {"member": "diamond", "r²SCAN": 9.0, "HSE06": 7.0, "PBEsol": 11.0}], "agreement": {"margin": 2.0, "all methods": {"on_each_member's_sign": {"agree": 2, "disagree": 0}, "on_each_pair's_order": {"agree": 0, "disagree": 0, "too_close_to_tell": 1}}, "HSE06 against r²SCAN": {"on_each_member's_sign": {"agree": 2, "disagree": 0}, "on_each_pair's_order": {"agree": 0, "disagree": 0, "too_close_to_tell": 1}, "mean_difference": -1.5, "mean_absolute_difference_as_percent_of_the_mean_size": 18.8, "mean_absolute_difference_in_changes_between_members_as_percent_of_their_mean_size": null}, "PBEsol against r²SCAN": {"on_each_member's_sign": {"agree": 2, "disagree": 0}, "on_each_pair's_order": {"agree": 0, "disagree": 0, "too_close_to_tell": 1}, "mean_difference": -0.5, "mean_absolute_difference_as_percent_of_the_mean_size": 31.2, "mean_absolute_difference_in_changes_between_members_as_percent_of_their_mean_size": null}}}]}